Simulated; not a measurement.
{"formula": "RuSe2", "space_group": "Pa-3", "property": "quasiparticle band gap", "method": {"name": "G₀W₀ from r²SCAN with the DFT code's correction for the incomplete basis, without phonons or spin–orbit coupling, but for the values that name the coupling", "program": "The DFT code, with the basis correction from", "known_error": "In our tests on 13 compounds of Ru, Pd, Os, Ir or Pt, G₀W₀ from r²SCAN with the basis correction and the self-energy's diagonal alone missed 8 measured band gaps by 0.1 eV on average (by 13% in the median) and by 0.3 at worst, and was too wide in 5 and too narrow in 3. It lay from 0.12 eV below to 0.54 eV above the 5 measured optical gaps, which excitons can lower, and differed from them by 10% in the median. Spin–orbit coupling was included in those tests."}, "notes": ["For the gap with spin–orbit coupling, each band edge is moved as the coupling moves it in r²SCAN.", "Coordinates of k are in the reciprocal axes of the conventional cell."], "values": {"band_gap_eV": 0.75, "gap_type": "indirect", "valence_top_at": "near k = (0.41, 0, 0)", "conduction_bottom_at": "Γ", "least_direct_gap_eV": 1.0, "least_direct_gap_at": "Γ", "numerical_error_eV": 0.25, "quasiparticle_weight_at_valence_top": 0.73, "quasiparticle_weight_at_conduction_bottom": 0.79, "gap_between_the_same_states_in_r²SCAN_eV": 0.5, "gap_between_the_same_states_with_bare_exchange_eV": 6.4, "band_gap_with_spin_orbit_eV": 0.73, "least_direct_gap_with_spin_orbit_eV": 0.93}, "measured": ["The measured band gap is 0.76 eV, at an unstated temperature, taken here to be of the form with space group Pa-3 (quoted by Ersan et al., Physical Review B, 2016).", "A measured gap includes the effects of vibrations and of spin–orbit coupling, which usually narrow it, and an optical one is lower again by the exciton's binding. Where the gap is indirect, a value that isn't said to be direct or indirect may be the lowest direct gap.", "Measured: optical gap 1.0 eV (300 K, direct)."], "structure": {"cell": {"a": 5.971}, "sites": [["Ru", "4a", 0, 0, 0], ["Se", "8c", 0.3803, 0.3803, 0.3803]], "relaxed_in": "r²SCAN", "starting_structure": "a measured one from the Crystallography Open Database"}, "ground_state": {"method": "r²SCAN", "program": "dft", "energy_above_hull_meV_per_atom": 0, "band_gap_eV": 0.5, "magnetic_order": "none"}, "notes_on_the_results": {"notes": ["On 64 k-points, with the screening and the empty bands cut off at 100 eV, G₀W₀'s gap is an unconverged 0.32 eV between the final edge states. Extrapolating the mesh, from 32 and 64 points, changes that by 0.00 eV. The DFT code's own correction for the incomplete basis, taken from two further runs on that finer mesh, one without it and one with it and with the program's own choice of bands and screening cutoff, changes it by +0.42 eV. An edge lies between the mesh's points, where the correction is interpolated. The numerical error is about ±0.25 eV, mostly from the basis. The basis's share of that error isn't measured for this crystal, but is taken as 40% of the correction, and at least 0.25 eV.", "The compact d levels of Ru converge very slowly with the basis in GW, so where they form a band edge, the gap rests on the DFT code's correction for that basis, and may be off by a few tenths of an eV. Its accuracy isn't established for Ru, where the error may be larger.", "Spin–orbit coupling changes r²SCAN's gap by under 0.02 eV.", "As is usual, this G₀W₀ takes only the self-energy's diagonal, and linearises the quasiparticle equation. The weights Z are from the runs without the basis correction.", "The DFT code gives the quasiparticle levels and their correction for the basis, and our own scripts extrapolate them in k-points and interpolate them onto a denser mesh of k-points."]}, "run_times": {"this_property": ["G₀W₀@r²SCAN quasiparticle energies with their ground state (12 atoms, 32 k-points, 579 bands, 100 eV screening cutoff): 31 s on 4 vCPUs (Intel Xeon).", "G₀W₀@r²SCAN quasiparticle energies with their ground state (12 atoms, 4×4×4 k-mesh, 579 bands, 100 eV screening cutoff): 24 s on 16 vCPUs (Intel Xeon).", "r²SCAN single point with band energies, 2 runs (12 atoms, 108 k-points): 4 s (bands at 2 k-points) and 8 s (bands at 7 k-points) on 4 vCPUs.", "G₀W₀@r²SCAN quasiparticle energies without the basis correction, with their ground state (12 atoms, 4×4×4 k-mesh, 579 bands, 100 eV screening cutoff): 4.1 min on 4 vCPUs (Intel Xeon).", "G₀W₀@r²SCAN quasiparticle energies with the basis correction, with their ground state (12 atoms, 4×4×4 k-mesh, 399 bands, 100 eV screening cutoff): 4.2 min on 4 vCPUs (Intel Xeon).", "r²SCAN+SOC single point with band energies (12 atoms, 5×5×5 k-mesh, with a search for the band edges over many further k-points): 9 s on 16 vCPUs (AMD EPYC).", "Together these used 45 vCPU-minutes."]}}